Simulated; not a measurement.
{"formula": "Pt2Cu2Ge", "space_group": "R-3m", "property": "optical response and colour of a metal", "method": {"name": "r²SCAN", "program": "dft", "known_error": "In our tests on 21 metals, its reflectance near 633 nm missed the measured one by 4 percentage points in the median, but by 19 to 28 in copper, TiN and AuAl₂, and in an earlier test by 38 in VN."}, "notes": ["The spectrum is that of independent particles, without local fields or spin–orbit coupling. The free electrons' damping isn't calculated, but taken as 0.1 eV. The transitions between bands are smeared by 0.1 eV, and their lifetimes, which would smooth peaks and dips, are left out.", "A reflectance is a flat surface's at normal incidence, and the colour is that of its mirror reflection in daylight. They and ε are means over polarisations. The film is free-standing and has that mean ε, and the sunlight is AM1.5G. The sphere is far smaller than the wavelength, and a value for a range is a mean over photon energy. The dip is the lowest clear local minimum from 390 to 750 nm, and its place is only rough.", "r²SCAN puts the filled d bands of Cu too high, so any transitions from them begin too low, in a true metal by some tenths of an eV.", "The lowest plasmon is taken as the first energy at which ε₁ rises through zero with an ε₂ under 2, or under 5 if that zero is sharp. The strongest peak of energy loss can lie far higher. Over 8 eV ε₁ often grazes zero, so the plasmon can be many eV wide, and another zero could have counted. Its energy hasn't been tested against measurement."], "values": {"unscreened_plasma_energy_of_free_electrons_eV": 5.84, "least_unscreened_plasma_energy_over_polarisations_eV": 4.39, "polarisation_of_plasmon_and_onset": "across c", "lowest_plasmon_eV": 14.24, "interband_onset_eV": null, "reflectance_percent": {"450 nm": 40, "550 nm": 52, "633 nm": 61, "650 nm": 62}, "permittivity_at_633_nm": {"ε1": -7.3, "ε2": 16}, "dip_in_reflectance": {"wavelength_nm": 420, "reflectance_percent": 36}, "interband_ε2": {"0.5 eV": 13, "0.75 eV": 28, "1 eV": 36, "1.25 eV": 23, "1.5 eV": 25, "2 eV": 14, "3 eV": 9.3, "5 eV": 8.5}, "plasmonic_quality_−ε1/ε2_at_633_nm": 0.47, "colour_CIELAB": {"L*": 78, "a*": 2, "b*": 13, "C*": 13}, "sunlight_absorbed_by_an_opaque_piece_percent": 40, "daylight_through_a_10_nm_film_percent": 33, "width_of_hyperbolic_range_eV": 0.0, "absorption_of_a_small_sphere_in_water_um2_per_um3": {"400 to 700 nm": 21, "700 to 1350 nm": 4.6}, "mean_interband_ε2_from_800_to_2500_nm": 27}, "structure": {"cell": {"a": 4.132, "c": 13.924}, "sites": [["Pt", "6c", 0, 0, 0.3968], ["Cu", "6c", 0, 0, 0.1818], ["Ge", "3a", 0, 0, 0]], "relaxed_in": "r²SCAN", "starting_structure": "a calculated one from the Alexandria database"}, "ground_state": {"method": "r²SCAN", "program": "dft", "energy_above_hull_meV_per_atom": 51, "magnetic_order": "none"}, "notes_on_the_results": {"notes": ["The free electrons' plasma energy is 5.84 eV (6.4 across c and 4.4 along c). The plasmon is given for light polarised across c, where the crystal conducts best. That polarisation's ε₁ first rises through zero at 2.70 eV, but with an ε₂ of 9.1 that is too damped to count as a plasmon. The lowest zero that is sharp, or has little loss, is the plasmon at 14.24 eV.", "Up to 8 eV, the mean ε₂ of the transitions between bands has local peaks of 42 at 0.9 eV and 12 at 3.7 eV. For light polarised across c, the ε₂ of the transitions between bands is already over 1 at 0.3 eV, the lowest energy that is looked at, so no onset is given. A clear window, in which it stays under 1 just above the plasmon, is looked for only where the plasmon lies under 5 eV.", "At 633 nm, depending on the polarisation, it reflects 60% across c and 63% along c, a contrast of 3 points.", "Between 0.5 and 5 eV, a small sphere of it in water absorbs with its most prominent peak at 2.76 eV, where its cross-section for each volume is 28 μm² per μm³ and ε is −0.42 + 9.0i for the polarisation that absorbs most. By 5 eV that cross-section has risen further, to 46. The sphere's plasmon needs ε₁ near −3.5 and a small ε₂.", "From 0.69 eV to 1.63 eV, ε₁ is negative for one polarisation and positive for another, and that is the widest of several such stretches. But to count as hyperbolic it has to be larger in size than ε₂ in both, and no such range is 0.05 eV wide. Within that stretch it comes nearest at 1.24 eV, where ε is −21 + 25i across c and 16 + 25i along c."]}, "run_times": {"this_property": ["r²SCAN single point with independent-particle optics (5 atoms, 1,024 k-points, 78 bands, k·p interpolation between the k-points): 46 s on 4 vCPUs (AMD EPYC)."]}}